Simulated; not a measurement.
{"formula": "C20H10ClFN2O", "space_group": "P-1", "property": "Bader charges", "method": {"name": "r²SCAN+rVV10, with Bader's analysis of the density", "program": "our DFT code", "known_error": "In our tests on over 100 crystals, our DFT code's and VASP's mean charges of an element differed by 0.01 e in the median, and by about 0.3 e at most, in perchlorates, where our DFT code's match a calculation with all the electrons."}, "notes": ["Sites are numbered by element in the order of the structure's list, and are given only where an element's atoms differ by 0.05 e or more.", "A Bader charge is not an oxidation state: in a salt it's usually smaller, and in an alloy it also counts how the atoms share the space.", "Our own script averages the atoms' charges, and gives any maximum of the density on a bond between two like atoms of a non-metal or metalloid to those atoms."], "caution": "The crystal's structure or ground state is in some doubt; see the notes after the results.", "values": {"mean_charges_e": {"C": 0.19, "H": 0.09, "O": -1.21, "N": -1.27, "Cl": -0.25, "F": -0.69}, "charges_of_unlike_sites_e": {"C1": 0.49, "C2": 0.05, "C3": -0.02, "C4": 1.44, "C5": 0.02, "C6": 0.02, "C7": 0.05, "C8": -0.04, "C9": -0.01, "C10": -0.02, "C11": 0.42, "C12": 0.56, "C13": -0.01, "C14": 0.0, "C15": -0.02, "C16": -0.03, "C17": 0.36, "C18": -0.02, "C19": 0.59, "C20": 0.02, "H1": 0.12, "H2": 0.09, "H3": 0.1, "H4": 0.05, "H5": 0.07, "H6": 0.07, "H7": 0.07, "H8": 0.12, "H9": 0.09, "H10": 0.07}, "mean_basin_volumes_Å3": {"C": 9.7, "H": 6.6, "O": 19.4, "N": 13.1, "Cl": 29.1, "F": 16.0}}, "structure": {"cell": {"a": 8.022, "b": 8.392, "c": 11.944, "alpha": 93.71, "beta": 101.1, "gamma": 113.2}, "sites": [["C", "2i", 0.0118, 0.3554, 0.1772], ["C", "2i", 0.0481, 0.3048, 0.077], ["C", "2i", 0.1002, 0.5282, 0.2377], ["C", "2i", 0.1684, 0.2518, 0.8354], ["C", "2i", 0.1803, 0.4333, 0.0308], ["C", "2i", 0.1946, 0.1273, 0.4464], ["C", "2i", 0.2088, 0.2391, 0.5421], ["C", "2i", 0.2282, 0.4048, 0.9271], ["C", "2i", 0.2311, 0.6536, 0.1957], ["C", "2i", 0.24, -0.0143, 0.4627], ["C", "2i", 0.2662, 0.2102, 0.654], ["C", "2i", 0.277, 0.613, 0.0916], ["C", "2i", 0.2987, 0.9557, 0.5735], ["C", "2i", 0.3113, 0.0673, 0.6687], ["C", "2i", 0.3573, 0.5453, 0.8927], ["C", "2i", 0.3916, 0.2056, 0.1958], ["C", "2i", 0.3884, 0.4966, 0.7863], ["C", "2i", 0.4215, 0.1564, 0.0921], ["C", "2i", 0.4474, 0.7153, 0.9563], ["C", "2i", 0.4847, 0.3795, 0.2595], ["H", "2i", 0.0222, 0.8301, 0.9658], ["H", "2i", 0.0601, 0.5573, 0.3154], ["H", "2i", 0.1405, 0.147, 0.3606], ["H", "2i", 0.2255, 0.8969, 0.3877], ["H", "2i", 0.3019, 0.7883, 0.2389], ["H", "2i", 0.2889, 0.1073, 0.2307], ["H", "2i", 0.3332, 0.8445, 0.5863], ["H", "2i", 0.3563, 0.0466, 0.7559], ["H", "2i", 0.35, 0.0222, 0.0482], ["H", "2i", 0.453, 0.409, 0.3405], ["O", "2i", 0.0535, 0.1018, 0.8268], ["N", "2i", 0.2726, 0.3178, 0.752], ["N", "2i", 0.406, 0.7466, 0.0566], ["Cl", "2i", 0.1456, 0.4119, 0.5205], ["F", "2i", 0.1162, 0.7627, 0.7781]], "relaxed_in": "r²SCAN+rVV10", "starting_structure": "a measured one from the Crystallography Open Database"}, "ground_state": {"method": "r²SCAN+rVV10", "program": "our DFT code", "energy_above_hull_meV_per_atom": 304, "magnetic_order": "none"}, "notes_on_the_results": {"notes": ["The remaining notes are on the crystal's structure and ground state.", "Its volume ends 6% smaller than in the measured structure from which it began. The calculation leaves out thermal and zero-point expansion.", "In our tests on crystals of molecules, so narrow a gap in r²SCAN+rVV10 was typically 25 to 40% narrower than HSE06's, which may itself be too narrow."]}, "run_times": {"this_property": ["Our DFT code, r²SCAN+rVV10 single point with Bader charges (70 atoms, 60 k-points): 56 s on 16 vCPUs (Intel Xeon)."]}}